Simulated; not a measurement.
{"material": "amorphous TiZrO₄ on Si", "family": "amorphous insulators on silicon, germanium and other cubic channels", "design": {"channel": "Si", "host": "Ti", "guest": "Zr", "share": 0.5, "nitrogen": 0}, "what": "one cell of amorphous TiZrO₄", "formula": "Ti17Zr17O68", "method": "Quenched from the melt with the learned potential PET-MAD, which also gave the vibrations, and relaxed with its cell in r²SCAN (our DFT code). The gap with vibrations is from one snapshot, so its difference from the gap at rest is noisy. A gap is at Γ. It passes over one filled level for every 20 anions, and up to as many empty ones that are spread over fewer than ten atoms. The optical permittivity is from r²SCAN in VASP.", "check_against_measurements": {"summary": "This method failed its check, against internal photoemission from one group on 12 channels and photoemission from seven groups on silicon. Between channels, a change in the insulator's conduction edge over the channel's valence edge was 0.68 eV off (root mean square), where 0.5 was allowed and predicting no change gives 0.70. A change of insulator was 0.69 eV off for electrons, against 0.64, and 0.87 for holes, against 0.92. Without silica, both were about twice as far off as predicting no change. Against internal photoemission, the conduction edges of insulators other than silica lay 0.5 eV too low on silicon, on average, and 0.5 eV too high on germanium. Barriers for holes were 0.7 eV too high on average, and Al₂O₃'s and HfO₂'s on silicon 0.9 to 2.3 eV too high. Nine of the alloy channels weren't compared, SiGe among them. The channel's gap, which the barrier for electrons subtracts, is unchecked, as are the density, the permittivity and the bonds.", "properties": {}}, "caveats": ["By our own rule, a cell is partly crystallised if its cations' strongest Bragg peak is over half a perfect crystal's. Glassy ones have 0.15 to 0.4 of it, and some lie between.", "The hybrid's gaps of these glasses can miss those of real films by about 2 eV either way. Silica's is 9.9 eV against a measured 8.9 (Afanas'ev and Stesmans, 2000)."], "quench_ps": 13.8, "partly_crystallised": false, "density_g_cm3": 4.255, "optical_permittivity_zz": 4.54, "gap_ev": {"r2scan": 3.559, "hse06": 4.616, "dielectric_dependent_pbe0": 5.097, "dielectric_dependent_pbe0_with_vibrations": 4.943}, "cations": {"Ti": {"anions_around": 5.294, "median_bond_angstrom": 1.917}, "Zr": {"anions_around": 6.353, "median_bond_angstrom": 2.122}}, "largest_force_left_ev_angstrom": 0.075, "structure_from_learned_potential": {"lattice_angstrom": [[11.179, 0.0, 0.0], [0.0, 11.179, 0.0], [0.0, 0.0, 11.179]], "sites_fractional": [["Ti", 0.713, 0.8611, 0.6205], ["Ti", 0.8228, 0.4779, 0.3061], ["O", 0.1656, 0.4506, 0.3068], ["O", 0.5557, 0.3767, 0.003], ["Zr", 0.9462, 0.3272, 0.6791], ["O", 0.7566, 0.0194, 0.6865], ["O", 0.1788, 0.838, 0.0137], ["Zr", 0.808, 0.1685, 0.2686], ["O", 0.4203, 0.6533, 0.9759], ["O", 0.3262, 0.8435, 0.8346], ["Ti", 0.2096, 0.3619, 0.8656], ["O", 0.7923, 0.9832, 0.2167], ["O", 0.8018, 0.3686, 0.004], ["Zr", 0.5798, 0.6172, 0.6473], ["Zr", 0.9153, 0.0431, 0.8038], ["Ti", 0.5302, 0.1559, 0.271], ["O", 0.2588, 0.2417, 0.7722], ["O", 0.6407, 0.7418, 0.5097], ["O", 0.7091, 0.5077, 0.5808], ["O", 0.392, 0.4412, 0.3671], ["Ti", 0.2616, 0.3156, 0.341], ["O", 0.2094, 0.853, 0.6119], ["O", 0.4276, 0.8496, 0.096], ["O", 0.506, 0.0011, 0.2944], ["O", 0.2373, 0.67, 0.1879], ["O", 0.8564, 0.0736, 0.4165], ["O", 0.2392, 0.0764, 0.0449], ["O", 0.2615, 0.0821, 0.4718], ["Ti", 0.1027, 0.5738, 0.6896], ["O", 0.4871, 0.0462, 0.9168], ["Zr", 0.0706, 0.5913, 0.2612], ["Zr", 0.5465, 0.0632, 0.752], ["O", 0.0197, 0.7069, 0.1095], ["Zr", 0.8549, 0.6383, 0.5603], ["Zr", 0.5393, 0.8553, 0.3945], ["O", 0.4872, 0.7178, 0.2879], ["O", 0.7805, 0.0709, 0.9477], ["O", 0.1493, 0.6752, 0.8194], ["O", 0.3957, 0.238, 0.266], ["Zr", 0.1098, 0.1753, 0.1053], ["Zr", 0.0211, 0.7853, 0.9264], ["O", 0.7442, 0.7136, 0.6993], ["O", 0.4882, 0.4303, 0.6469], ["O", 0.0164, 0.9474, 0.1957], ["Zr", 0.2321, 0.9213, 0.4289], ["O", 0.3085, 0.4925, 0.8548], ["O", 0.0305, 0.7005, 0.6055], ["O", 0.6127, 0.5502, 0.8357], ["O", 0.8664, 0.3286, 0.3199], ["O", 0.6524, 0.1887, 0.3818], ["Ti", 0.3906, 0.7001, 0.1436], ["O", 0.0674, 0.0335, 0.6843], ["Ti", 0.8427, 0.6893, 0.1135], ["Zr", 0.6489, 0.3376, 0.6676], ["O", 0.8182, 0.7515, 0.2581], ["O", 0.4712, 0.5923, 0.4927], ["Zr", 0.3467, 0.954, 0.9817], ["O", 0.9542, 0.8569, 0.7665], ["O", 0.7018, 0.5975, 0.05], ["Ti", 0.3221, 0.6564, 0.842], ["O", 0.9474, 0.5097, 0.6436], ["O", 0.4724, 0.5461, 0.1593], ["O", 0.6611, 0.4991, 0.3215], ["O", 0.6596, 0.9613, 0.4866], ["O", 0.0715, 0.76, 0.3297], ["O", 0.2588, 0.9067, 0.255], ["O", 0.5557, 0.8829, 0.6989], ["Ti", 0.5486, 0.5329, 0.0033], ["Zr", 0.9108, 0.8963, 0.3428], ["Ti", 0.0419, 0.8743, 0.6173], ["O", 0.0642, 0.256, 0.5721], ["O", 0.399, 0.858, 0.4965], ["O", 0.9578, 0.2105, 0.8114], ["O", 0.923, 0.157, 0.1243], ["O", 0.0011, 0.9866, 0.9551], ["O", 0.6195, 0.2276, 0.815], ["O", 0.7975, 0.2549, 0.5842], ["O", 0.6503, 0.1842, 0.1538], ["O", 0.1524, 0.318, 0.0116], ["O", 0.8637, 0.8302, 0.5266], ["Ti", 0.3715, 0.8671, 0.6768], ["Ti", 0.7226, 0.1166, 0.5214], ["Ti", 0.3652, 0.4608, 0.5394], ["Zr", 0.7892, 0.5147, 0.898], ["O", 0.789, 0.389, 0.7709], ["O", 0.9083, 0.5309, 0.1768], ["O", 0.8481, 0.8302, 0.0228], ["O", 0.0836, 0.4259, 0.7829], ["O", 0.5807, 0.1748, 0.6008], ["O", 0.2301, 0.5372, 0.5989], ["Ti", 0.8702, 0.995, 0.0675], ["Ti", 0.5091, 0.5504, 0.3291], ["O", 0.2866, 0.3119, 0.5086], ["O", 0.3756, 0.0306, 0.6896], ["Ti", 0.139, 0.8331, 0.1762], ["O", 0.4108, 0.682, 0.7086], ["Zr", 0.6864, 0.2441, 0.9833], ["Zr", 0.1994, 0.1593, 0.6214], ["O", 0.0517, 0.9415, 0.4637], ["O", 0.1546, 0.2146, 0.2681], ["O", 0.9172, 0.6313, 0.9175], ["O", 0.9219, 0.567, 0.4026]]}, "structure_after_r2scan": {"lattice_angstrom": [[10.57, 0.012, 0.136], [0.012, 11.864, -0.107], [0.136, -0.107, 10.747]], "sites_fractional": [["Ti", 0.7029, 0.8431, 0.5926], ["Ti", 0.7909, 0.489, 0.3664], ["O", 0.1338, 0.4378, 0.2636], ["O", 0.6237, 0.4233, 0.0021], ["Zr", 0.9356, 0.3333, 0.7132], ["O", 0.7945, 0.0201, 0.6716], ["O", 0.1589, 0.8276, 0.0107], ["Zr", 0.8193, 0.1904, 0.2785], ["O", 0.3992, 0.6785, 0.978], ["O", 0.3334, 0.8703, 0.8402], ["Ti", 0.2361, 0.3474, 0.8681], ["O", 0.7878, 0.0097, 0.2104], ["O", 0.8653, 0.413, 0.9999], ["Zr", 0.5778, 0.607, 0.6391], ["Zr", 0.9536, 0.0586, 0.7827], ["Ti", 0.5285, 0.1654, 0.2631], ["O", 0.302, 0.263, 0.7438], ["O", 0.6117, 0.7524, 0.4977], ["O", 0.7322, 0.5335, 0.5348], ["O", 0.3539, 0.4385, 0.3659], ["Ti", 0.228, 0.3129, 0.3248], ["O", 0.2378, 0.844, 0.5823], ["O", 0.4769, 0.8287, 0.136], ["O", 0.501, 0.0172, 0.2629], ["O", 0.1978, 0.6756, 0.2007], ["O", 0.8818, 0.0911, 0.42], ["O", 0.2714, 0.0626, 0.078], ["O", 0.2543, 0.0953, 0.445], ["Ti", 0.1057, 0.5523, 0.715], ["O", 0.5077, 0.0113, 0.9472], ["Zr", 0.0392, 0.5772, 0.2394], ["Zr", 0.6243, 0.0494, 0.8122], ["O", 0.9768, 0.6423, 0.0583], ["Zr", 0.8846, 0.6372, 0.5889], ["Zr", 0.5587, 0.8585, 0.3257], ["O", 0.4496, 0.7055, 0.3162], ["O", 0.7783, 0.0253, 0.9203], ["O", 0.1667, 0.6587, 0.839], ["O", 0.381, 0.2425, 0.2639], ["Zr", 0.1099, 0.1425, 0.0958], ["Zr", 0.0072, 0.749, 0.9076], ["O", 0.7295, 0.7116, 0.6891], ["O", 0.5034, 0.4041, 0.6295], ["O", 0.0232, 0.976, 0.192], ["Zr", 0.2567, 0.9379, 0.4123], ["O", 0.3623, 0.4414, 0.9218], ["O", 0.0669, 0.6893, 0.6206], ["O", 0.5824, 0.5634, 0.8273], ["O", 0.8482, 0.3493, 0.3375], ["O", 0.6483, 0.1755, 0.3916], ["Ti", 0.3715, 0.7013, 0.1623], ["O", 0.0975, 0.0071, 0.6582], ["Ti", 0.8167, 0.7084, 0.1424], ["Zr", 0.6307, 0.3007, 0.6988], ["O", 0.7337, 0.7987, 0.2661], ["O", 0.4517, 0.5692, 0.5037], ["Zr", 0.368, 0.9334, 0.0256], ["O", 0.9758, 0.8643, 0.7719], ["O", 0.7079, 0.6588, 0.0292], ["Ti", 0.3299, 0.7193, 0.8352], ["O", 0.98, 0.4807, 0.6214], ["O", 0.4409, 0.5546, 0.1522], ["O", 0.6234, 0.4771, 0.3199], ["O", 0.6999, 0.9504, 0.4514], ["O", 0.9718, 0.7669, 0.2603], ["O", 0.2635, 0.8798, 0.2327], ["O", 0.5743, 0.9092, 0.7002], ["Ti", 0.4946, 0.5183, 0.9771], ["Zr", 0.8829, 0.9137, 0.3504], ["Ti", 0.0614, 0.8558, 0.6056], ["O", 0.0455, 0.2002, 0.6802], ["O", 0.4353, 0.9048, 0.4751], ["O", 0.8793, 0.2179, 0.8473], ["O", 0.8987, 0.1803, 0.1021], ["O", 0.0216, 0.0394, 0.9556], ["O", 0.6226, 0.2215, 0.8642], ["O", 0.7935, 0.2531, 0.5976], ["O", 0.6602, 0.2171, 0.156], ["O", 0.1716, 0.2663, 0.9903], ["O", 0.878, 0.8122, 0.5288], ["Ti", 0.3983, 0.8959, 0.6531], ["Ti", 0.7365, 0.1064, 0.5329], ["Ti", 0.357, 0.4318, 0.5442], ["Zr", 0.7768, 0.5335, 0.9146], ["O", 0.7635, 0.4084, 0.7717], ["O", 0.8337, 0.5661, 0.219], ["O", 0.8833, 0.8389, 0.035], ["O", 0.0884, 0.417, 0.813], ["O", 0.5911, 0.14, 0.6402], ["O", 0.2583, 0.5118, 0.6536], ["Ti", 0.8732, 0.9952, 0.0593], ["Ti", 0.4752, 0.5433, 0.33], ["O", 0.2393, 0.3094, 0.5032], ["O", 0.353, 0.0363, 0.6793], ["Ti", 0.109, 0.8352, 0.172], ["O", 0.429, 0.7149, 0.6971], ["Zr", 0.76, 0.2764, 0.994], ["Zr", 0.2222, 0.1522, 0.619], ["O", 0.0656, 0.9066, 0.4348], ["O", 0.1111, 0.2139, 0.2658], ["O", 0.9185, 0.6171, 0.8072], ["O", 0.943, 0.5796, 0.412]]}, "run_times": ["r²SCAN and HSE06 on the channel's crystal in our DFT code (8 atoms): 26 s on 16 vCPUs (Intel Xeon).", "melt, quench and vibrations of the glass with PET-MAD, 6 runs (102 atoms): 2,194 to 2,391 s each on 4 vCPUs (AMD EPYC).", "r²SCAN relaxation of the glass in our DFT code, 6 runs (102 atoms): 197 to 499 s each on 16 vCPUs (AMD EPYC, Intel Xeon).", "levels of the glass in our DFT code, once with HSE06 and twice with dielectric-dependent PBE0, 6 runs (102 atoms): 235 to 351 s each on 16 vCPUs (AMD EPYC, Intel Xeon).", "melt and quench of the insulator on the channel with PET-MAD, 10 runs (218 atoms): 536 to 1,252 s each on 16 vCPUs (AMD EPYC, Intel Xeon).", "r²SCAN relaxation of the stack in our DFT code, 10 runs (218 atoms): 169 to 551 s each on 16 vCPUs (AMD EPYC, Intel Xeon)."]}